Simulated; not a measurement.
{"formula": "Bi3InSn2Se8", "space_group": "C2/m", "property": "point defect", "of": {"defect": "Mn on In's site"}, "method": {"name": "HSE06 supercell at one k-point, with the atoms held where r²SCAN+rVV10 left them after a search in PBEsol, and corrected for its size", "program": "VASP 6.6.1, with our DFT code for the band gap and the permittivities, and pydefect 0.10.1 for the correction", "known_error": "Twelve levels of V to Ni in five semiconductors, none an oxide or halide, lay 0.2 eV too near the valence band on average and up to 0.75."}, "notes": ["Charges from +4 to −2 were calculated, in a supercell of 70 atoms whose images lie 12.4 Å apart. There, at one mean-value k-point, away from Γ, VASP relaxed 42 defect structures with PBEsol, and then, with r²SCAN+rVV10, the best at each charge that the defect held. A relaxation stops, often at its first step in the second functional, once it is predicted to gain under 4 meV more in the first or 8 meV in the second, and that gain is counted. One that runs out of steps may have up to 50 meV left. The size correction (after Kumagai and Oba) uses a static permittivity of 26 to 69 by axis.", "Where Mn has a partly filled d or f shell, its levels are less sure, since its structures and spins come from semilocal functionals, and a hybrid too can misplace such a shell.", "Only the nearest neighbours are listed, so longer bonds may be left out.", "The remaining notes are on the crystal's structure and ground state.", "Without spin–orbit coupling, the gap in r²SCAN+rVV10 of a compound of Pb, Bi or Po can be far wider than the real one, as it is in PbTe and Bi₂Te₃.", "With spin–orbit coupling a gap in r²SCAN+rVV10 is usually too narrow, so it needn't be nearer the real one than the gap without."], "caution": "Some of these results are doubtful; see the notes after them.", "structure": {"cell": {"a": 13.636, "b": 4.123, "c": 15.429, "beta": 114.09}, "sites": [["Bi", "2a", 0, 0, 0], ["Bi", "4i", 0.3495, 0, 0.1396], ["In", "2d", 0, 0.5, 0.5], ["Sn", "4i", 0.2819, 0, 0.6428], ["Se", "4i", 0.0028, 0, 0.1918], ["Se", "4i", 0.1184, 0, 0.4648], ["Se", "4i", 0.3354, 0, 0.9365], ["Se", "4i", 0.3397, 0, 0.3209]], "relaxed_in": "r²SCAN+rVV10", "starting_structure": "a calculated one from the Open Quantum Materials Database"}, "values": {"host_band_gap_eV": 0.65, "stable_charges": [0, -1], "further_charges_may_be_stable": true, "transition_levels": [{"charges": "0/-1", "above_valence_band_eV": null, "below_conduction_band_eV": null}]}, "ground_state": {"method": "r²SCAN+rVV10", "program": "our DFT code", "energy_above_hull_meV_per_atom": 8, "magnetic_order": "none"}, "notes_on_the_results": {"notes": ["VASP then ran HSE06 on five of the defect's structures and on the perfect cell, with the atoms held. Those are the states that were stable in r²SCAN or might become so, with any other spin that lay lowest in PBEsol but that neither of the two could hold, and the hybrid hasn't tested any other charge. The valence-band top is the perfect cell's highest level, moved by r²SCAN's step from its k-point to the true top, and the gap of 0.7 eV is HSE06's by our DFT code. Spin–orbit coupling is left out, and may narrow that gap by up to about 1 eV.", "As the Fermi level rises through the gap, the defect's charge goes from 0 to −1. (0/−1) isn't settled: at a charge of 0, a further hole may well be held like the one before it, but this method can't show by how much. It isn't known whether the defect can turn positive.", "Counting from the valence-band top, the study from r²SCAN+rVV10's energies, in the same gap, has (0/−1) at 0.17 eV.", "At a charge of −1, with five unpaired electrons and 97% of the atoms' spin on one Mn, it has 6 Se at 2.64 to 2.79 Å, where In had 6 Se at 2.74 to 2.80 Å.", "In HSE06 some of the charge is in a band at a charge of −2, so that state is left out.", "These further numbers aren't settled. By HSE06's own states, at +2, +1, 0, −1 and −2, (0/−1) lies 0.07 eV inside the valence band.", "The remaining notes are on the crystal's structure and ground state.", "Spin–orbit coupling takes the ground state's density of states at the Fermi level from 0.00 to 0.03 per eV per atom."]}, "run_times": {"this_property": ["Our DFT code, r²SCAN single point (14 atoms, 36 k-points): 12 s on 4 vCPUs (AMD EPYC).", "Our DFT code, r²SCAN single point (14 atoms, 135 k-points): 10 s on 16 vCPUs (Intel Xeon).", "Our DFT code, r²SCAN single point with band energies, 3 runs (14 atoms, 80 k-points): from 26 s (bands at 10 k-points) to 75 s (bands at 98 k-points) on 4 vCPUs (Intel Xeon), summing to 2.2 min.", "Our DFT code, r²SCAN single point with band energies, 3 runs (14 atoms): from 7 s (64 k-points, bands at 4 k-points) to 15 s (80 k-points, bands at 10 k-points) on 16 vCPUs, summing to 32 s.", "Our DFT code, HSE06 single point with band energies (14 atoms, 40 k-points, bands at 4 k-points): 3.2 min on 32 vCPUs (AMD EPYC).", "Our DFT code, r²SCAN DFPT Γ-point phonons, permittivity and Born charges with their ground state (14 atoms, 135 k-points, 270-point k-mesh for the density and further k-points of its own for the field's response): 5.9 min on 16 vCPUs (AMD EPYC).", "pydefect, finite-size charge corrections, 50 runs: 2 to 4 s each on 4 vCPUs, summing to 2.5 min.", "Its runs, timed or not, include those on the perfect crystal, and the semilocal search for the defect's structures."]}}